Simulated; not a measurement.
{"material": "Si₀.₂₁₈₇₅Ge₀.₇₈₁₂₅/Si₀.₅₉₃₇₅Ge₀.₄₀₆₂₅ on Ge(001)", "family": "junctions of silicon, germanium and tin", "design": {"substrate": "Ge", "face": "001", "first": "Si0.21875Ge0.78125", "second": "Si0.59375Ge0.40625"}, "junction": "Si₀.₂₁₈₇₅Ge₀.₇₈₁₂₅/Si₀.₅₉₃₇₅Ge₀.₄₀₆₂₅ on Ge(001)", "substrate": "Ge", "face": "001", "method": "VASP. Each layer is strained to the substrate's lattice and relaxed in r²SCAN+rVV10. Its band edges are HSE06's, plus the shift that spin–orbit coupling gives the valence edge in r²SCAN. A superlattice of the two, relaxed in r²SCAN, lines them up. An alloy's conduction edge is the centre of its lowest unfolded valley. Its valence edge comes from the centre of its cell's three top levels, split again by the standard three-band formula, with its parents' calculated splitting under this strain and the cell's own strength of spin–orbit coupling.", "check_against_measurements": {"summary": "Against 19 measured junctions on (001), the barrier for holes missed by 0.10 eV on average, which passed narrowly. Most were measured by only one laboratory each, 17 have pure silicon as one side, and only three differ in tin, by up to 10%. The four barriers for electrons all join silicon to alloys with at most 35% germanium, so those in germanium-rich or tin alloys are unchecked, as are junctions of germanium with its tin alloys, the (110) face and the gaps.", "properties": {"barrier for holes": {"bar": "met", "least_change_taken_as_resolved": "0.2 eV"}, "barrier for electrons": {"bar": "missed, with only four measured junctions against the six needed, though those were 0.05 eV off on average", "least_change_taken_as_resolved": "0.2 eV"}}}, "limits": "The atoms are at rest and the interfaces abrupt. Each layer is taken as coherent and uniform, whether or not it could be grown so. This method's gaps are mostly too small, by up to about 0.3 eV in cubic III–V compounds, 0.5 in cubic II–VI ones and 0.9 in ZnO, so it can close a narrow gap that is really open. Against the centre of the top levels in cells of 256 atoms, in r²SCAN without spin–orbit coupling, an alloy's valence edge was mostly within 0.04 eV, but up to 0.12 too low in alloys of very unlike anions, whose highest, partly localised level lay up to 0.18 above it. The small cell also mixes the valleys, so the conduction edge can lie 0.3 eV above the cell's lowest level, and is then uncertain by about 0.1.", "definition": "A barrier is the step in energy that a carrier meets in passing from the first layer into the second, as the mean of the superlattice's two interfaces. For electrons it is the second layer's conduction edge less the first's, and for holes the first layer's valence edge less the second's.", "barriers_eV": {"HSE06": {"electrons": -0.394, "holes": 0.158}, "HSE06 with spin–orbit coupling": {"electrons": -0.394, "holes": 0.196}}, "alignment_as_calculated": "of type II, with electrons in the second layer and holes in the first, whose edges lie 0.42 eV apart, though its smaller barrier is near enough to zero for the method's error to change the type", "first_layer": {"material": "Si0.21875Ge0.78125", "cell": "one special quasirandom structure of 32 atoms", "unstrained_a_by_Vegards_law_A": 5.602, "mean_strain_in_plane_percent": 0.86, "strain_along_growth_axis_percent": -0.77, "mean_tensile_stress_in_plane_GPa": 1.4, "mean_bond_lengths_A": {"Ge–Ge": 2.451, "Si–Ge": 2.41, "Si–Si": 2.38}, "band_gap_eV": {"HSE06": 0.864, "HSE06 with spin–orbit coupling": 0.813}, "HSE06_valleys_above_conduction_edge_eV": {"Δ": [0.16, 0.16, 0.0], "L": [0.11, 0.1, 0.1, 0.08], "X": [0.28, 0.3, 0.12], "Γ": [0.53]}, "splitting_of_top_two_valence_bands_from_its_parents_under_this_strain_eV": 0.085, "small_cells_own_highest_level_above_the_valence_edge_eV": 0.002, "structure_before_relaxing": {"cell_A": [[7.99, 0.0, 0.0], [0.0, 7.99, 0.0], [0.0, 0.0, 11.114]], "symbols": ["Ge", "Si", "Ge", "Si", "Ge", "Si", "Ge", "Si", "Ge", "Ge", "Si", "Ge", "Ge", "Ge", "Ge", "Ge", "Si", "Si", "Ge", "Ge", "Ge", "Ge", "Ge", "Ge", "Ge", "Ge", "Ge", "Ge", "Ge", "Ge", "Ge", "Ge"], "positions_A": [[0.0, 0.0, 0.695], [1.998, 0.0, 2.084], [1.998, 1.998, 3.473], [0.0, 1.998, 4.863], [0.0, 0.0, 6.252], [1.998, 0.0, 7.641], [1.998, 1.998, 9.031], [0.0, 1.998, 10.42], [0.0, 3.995, 0.695], [1.998, 3.995, 2.084], [1.998, 5.993, 3.473], [0.0, 5.993, 4.863], [0.0, 3.995, 6.252], [1.998, 3.995, 7.641], [1.998, 5.993, 9.031], [0.0, 5.993, 10.42], [3.995, 0.0, 0.695], [5.993, 0.0, 2.084], [5.993, 1.998, 3.473], [3.995, 1.998, 4.863], [3.995, 0.0, 6.252], [5.993, 0.0, 7.641], [5.993, 1.998, 9.031], [3.995, 1.998, 10.42], [3.995, 3.995, 0.695], [5.993, 3.995, 2.084], [5.993, 5.993, 3.473], [3.995, 5.993, 4.863], [3.995, 3.995, 6.252], [5.993, 3.995, 7.641], [5.993, 5.993, 9.031], [3.995, 5.993, 10.42]]}, "structure_after_relaxing": {"cell_A": [[7.99, 0.0, 0.0], [0.0, 7.99, 0.0], [0.0, 0.0, 11.118]], "symbols": ["Ge", "Si", "Ge", "Si", "Ge", "Si", "Ge", "Si", "Ge", "Ge", "Si", "Ge", "Ge", "Ge", "Ge", "Ge", "Si", "Si", "Ge", "Ge", "Ge", "Ge", "Ge", "Ge", "Ge", "Ge", "Ge", "Ge", "Ge", "Ge", "Ge", "Ge"], "positions_A": [[0.004, 0.022, 0.723], [2.015, -0.017, 2.085], [1.975, 1.966, 3.469], [0.005, 1.981, 4.851], [0.032, 0.024, 6.248], [1.989, 0.009, 7.644], [1.974, 1.962, 9.047], [0.008, 1.984, 10.436], [0.01, 3.972, 0.671], [1.989, 4.015, 2.107], [1.997, 6.024, 3.442], [0.03, 6.011, 4.829], [0.005, 3.972, 6.211], [1.993, 3.986, 7.649], [1.997, 6.027, 9.016], [0.004, 6.005, 10.428], [3.992, 0.001, 0.75], [5.975, 0.007, 2.064], [6.016, 1.96, 3.475], [3.991, 1.986, 4.859], [3.964, 0.002, 6.278], [6.002, 0.005, 7.638], [6.016, 1.989, 9.069], [3.986, 1.959, 10.459], [3.986, 3.994, 0.701], [6.002, 3.986, 2.084], [5.993, 6.027, 3.445], [3.964, 6.007, 4.836], [3.99, 3.995, 6.241], [5.997, 3.99, 7.643], [5.993, 6.001, 9.039], [3.991, 6.031, 10.451]]}}, "second_layer": {"material": "Si0.59375Ge0.40625", "cell": "one special quasirandom structure of 32 atoms", "unstrained_a_by_Vegards_law_A": 5.521, "mean_strain_in_plane_percent": 2.34, "strain_along_growth_axis_percent": -1.98, "mean_tensile_stress_in_plane_GPa": 3.9, "mean_bond_lengths_A": {"Ge–Ge": 2.456, "Si–Ge": 2.421, "Si–Si": 2.381}, "band_gap_eV": {"HSE06": 0.627, "HSE06 with spin–orbit coupling": 0.614}, "HSE06_valleys_above_conduction_edge_eV": {"Δ": [0.42, 0.42, 0.0], "X": [0.5, 0.5, 0.16], "L": [0.63, 0.62, 0.63, 0.61], "Γ": [1.63]}, "splitting_of_top_two_valence_bands_from_its_parents_under_this_strain_eV": 0.264, "small_cells_own_highest_level_above_the_valence_edge_eV": -0.006, "structure_before_relaxing": {"cell_A": [[7.99, 0.0, 0.0], [0.0, 7.99, 0.0], [0.0, 0.0, 10.805]], "symbols": ["Ge", "Si", "Si", "Si", "Ge", "Ge", "Si", "Si", "Ge", "Si", "Si", "Si", "Si", "Si", "Si", "Ge", "Ge", "Si", "Ge", "Si", "Si", "Ge", "Ge", "Ge", "Si", "Si", "Si", "Ge", "Si", "Ge", "Ge", "Si"], "positions_A": [[0.0, 0.0, 0.675], [1.998, 0.0, 2.026], [1.998, 1.998, 3.377], [0.0, 1.998, 4.727], [0.0, 0.0, 6.078], [1.998, 0.0, 7.428], [1.998, 1.998, 8.779], [0.0, 1.998, 10.13], [0.0, 3.995, 0.675], [1.998, 3.995, 2.026], [1.998, 5.993, 3.377], [0.0, 5.993, 4.727], [0.0, 3.995, 6.078], [1.998, 3.995, 7.428], [1.998, 5.993, 8.779], [0.0, 5.993, 10.13], [3.995, 0.0, 0.675], [5.993, 0.0, 2.026], [5.993, 1.998, 3.377], [3.995, 1.998, 4.727], [3.995, 0.0, 6.078], [5.993, 0.0, 7.428], [5.993, 1.998, 8.779], [3.995, 1.998, 10.13], [3.995, 3.995, 0.675], [5.993, 3.995, 2.026], [5.993, 5.993, 3.377], [3.995, 5.993, 4.727], [3.995, 3.995, 6.078], [5.993, 3.995, 7.428], [5.993, 5.993, 8.779], [3.995, 5.993, 10.13]]}, "structure_after_relaxing": {"cell_A": [[7.99, 0.0, 0.0], [0.0, 7.99, 0.0], [0.0, 0.0, 10.824]], "symbols": ["Ge", "Si", "Si", "Si", "Ge", "Ge", "Si", "Si", "Ge", "Si", "Si", "Si", "Si", "Si", "Si", "Ge", "Ge", "Si", "Ge", "Si", "Si", "Ge", "Ge", "Ge", "Si", "Si", "Si", "Ge", "Si", "Ge", "Ge", "Si"], "positions_A": [[0.015, 0.026, 0.702], [1.993, 0.003, 2.087], [2.008, 2.005, 3.388], [0.033, 2.03, 4.718], [0.014, -0.007, 6.034], [2.025, 0.001, 7.461], [1.977, 2.03, 8.791], [0.03, 2.003, 10.143], [0.012, 3.969, 0.708], [2.023, 3.994, 2.061], [1.976, 5.986, 3.367], [0.009, 5.959, 4.696], [0.038, 4.001, 6.055], [1.995, 3.994, 7.431], [2.03, 5.959, 8.784], [0.034, 5.988, 10.135], [3.979, -0.032, 0.71], [5.997, -0.021, 2.054], [5.981, 2.009, 3.394], [3.961, 2.001, 4.747], [3.982, 0.026, 6.059], [5.966, 0.005, 7.408], [6.015, 2.007, 8.811], [3.964, 2.032, 10.172], [3.983, 4.025, 0.715], [5.968, 4.018, 2.029], [6.014, 5.982, 3.371], [3.987, 5.99, 4.725], [3.958, 3.969, 6.077], [5.996, 3.99, 7.378], [5.958, 5.982, 8.802], [3.961, 5.958, 10.164]]}}, "superlattice_before_relaxing": {"cell_A": [[7.99, 0.0, 0.0], [0.0, 7.99, 0.0], [0.0, 0.0, 32.912]], "symbols": ["Ge", "Si", "Ge", "Si", "Ge", "Si", "Ge", "Si", "Ge", "Ge", "Si", "Ge", "Ge", "Ge", "Ge", "Ge", "Si", "Si", "Ge", "Ge", "Ge", "Ge", "Ge", "Ge", "Ge", "Ge", "Ge", "Ge", "Ge", "Ge", "Ge", "Ge", "Ge", "Si", "Ge", "Si", "Ge", "Ge", "Si", "Ge", "Si", "Si", "Ge", "Ge", "Ge", "Ge", "Ge", "Ge", "Ge", "Si", "Si", "Si", "Ge", "Ge", "Si", "Si", "Ge", "Si", "Si", "Si", "Si", "Si", "Si", "Ge", "Ge", "Si", "Ge", "Si", "Si", "Ge", "Ge", "Ge", "Si", "Si", "Si", "Ge", "Si", "Ge", "Ge", "Si", "Ge", "Si", "Si", "Si", "Ge", "Si", "Si", "Si", "Ge", "Si", "Ge", "Si", "Si", "Si", "Si", "Ge"], "positions_A": [[0.004, 0.022, 0.723], [2.015, 7.973, 2.085], [1.975, 1.966, 3.469], [0.005, 1.981, 4.851], [0.032, 0.024, 6.248], [1.989, 0.009, 7.644], [1.974, 1.962, 9.047], [0.008, 1.984, 10.436], [0.01, 3.972, 0.671], [1.989, 4.015, 2.107], [1.997, 6.024, 3.442], [0.03, 6.011, 4.829], [0.005, 3.972, 6.211], [1.993, 3.986, 7.649], [1.997, 6.027, 9.016], [0.004, 6.005, 10.428], [3.992, 0.001, 0.75], [5.975, 0.007, 2.064], [6.016, 1.96, 3.475], [3.991, 1.986, 4.859], [3.964, 0.002, 6.278], [6.002, 0.005, 7.638], [6.016, 1.989, 9.069], [3.986, 1.959, 10.459], [3.986, 3.994, 0.701], [6.002, 3.986, 2.084], [5.993, 6.027, 3.445], [3.964, 6.007, 4.836], [3.99, 3.995, 6.241], [5.997, 3.99, 7.643], [5.993, 6.001, 9.039], [3.991, 6.031, 10.451], [0.004, 0.022, 11.841], [2.015, 7.973, 13.203], [1.975, 1.966, 14.586], [0.005, 1.981, 15.969], [0.01, 3.972, 11.789], [1.989, 4.015, 13.225], [1.997, 6.024, 14.56], [0.03, 6.011, 15.947], [3.992, 0.001, 11.868], [5.975, 0.007, 13.182], [6.016, 1.96, 14.593], [3.991, 1.986, 15.977], [3.986, 3.994, 11.819], [6.002, 3.986, 13.202], [5.993, 6.027, 14.563], [3.964, 6.007, 15.954], [0.015, 0.026, 17.379], [1.993, 0.003, 18.764], [2.008, 2.005, 20.065], [0.033, 2.03, 21.395], [0.014, 7.983, 22.711], [2.025, 0.001, 24.138], [1.977, 2.03, 25.468], [0.03, 2.003, 26.82], [0.012, 3.969, 17.385], [2.023, 3.994, 18.738], [1.976, 5.986, 20.044], [0.009, 5.959, 21.373], [0.038, 4.001, 22.732], [1.995, 3.994, 24.108], [2.03, 5.959, 25.46], [0.034, 5.988, 26.812], [3.979, 7.959, 17.387], [5.997, 7.969, 18.731], [5.981, 2.009, 20.071], [3.961, 2.001, 21.424], [3.982, 0.026, 22.736], [5.966, 0.005, 24.085], [6.015, 2.007, 25.488], [3.964, 2.032, 26.849], [3.983, 4.025, 17.392], [5.968, 4.018, 18.705], [6.014, 5.982, 20.048], [3.987, 5.99, 21.402], [3.958, 3.969, 22.754], [5.996, 3.99, 24.055], [5.958, 5.982, 25.479], [3.961, 5.958, 26.841], [0.015, 0.026, 28.202], [1.993, 0.003, 29.587], [2.008, 2.005, 30.889], [0.033, 2.03, 32.218], [0.012, 3.969, 28.209], [2.023, 3.994, 29.562], [1.976, 5.986, 30.867], [0.009, 5.959, 32.197], [3.979, 7.959, 28.21], [5.997, 7.969, 29.554], [5.981, 2.009, 30.894], [3.961, 2.001, 32.247], [3.983, 4.025, 28.215], [5.968, 4.018, 29.529], [6.014, 5.982, 30.872], [3.987, 5.99, 32.225]]}, "superlattice_after_relaxing": {"cell_A": [[7.99, 0.0, 0.0], [0.0, 7.99, 0.0], [0.0, 0.0, 32.912]], "symbols": ["Ge", "Si", "Ge", "Si", "Ge", "Si", "Ge", "Si", "Ge", "Ge", "Si", "Ge", "Ge", "Ge", "Ge", "Ge", "Si", "Si", "Ge", "Ge", "Ge", "Ge", "Ge", "Ge", "Ge", "Ge", "Ge", "Ge", "Ge", "Ge", "Ge", "Ge", "Ge", "Si", "Ge", "Si", "Ge", "Ge", "Si", "Ge", "Si", "Si", "Ge", "Ge", "Ge", "Ge", "Ge", "Ge", "Ge", "Si", "Si", "Si", "Ge", "Ge", "Si", "Si", "Ge", "Si", "Si", "Si", "Si", "Si", "Si", "Ge", "Ge", "Si", "Ge", "Si", "Si", "Ge", "Ge", "Ge", "Si", "Si", "Si", "Ge", "Si", "Ge", "Ge", "Si", "Ge", "Si", "Si", "Si", "Ge", "Si", "Si", "Si", "Ge", "Si", "Ge", "Si", "Si", "Si", "Si", "Ge"], "positions_A": [[0.006, -0.008, 0.682], [2.012, 7.968, 2.064], [1.966, 1.967, 3.445], [0.006, 1.981, 4.842], [0.032, 0.025, 6.24], [1.989, 0.01, 7.639], [1.972, 1.961, 9.047], [0.008, 1.982, 10.442], [0.004, 4.003, 0.645], [1.988, 4.023, 2.086], [2.0, 6.026, 3.429], [0.029, 6.013, 4.813], [0.004, 3.974, 6.201], [1.992, 3.986, 7.643], [1.996, 6.03, 9.014], [0.005, 6.009, 10.436], [3.989, 0.021, 0.728], [5.979, 0.009, 2.038], [6.024, 1.958, 3.457], [3.989, 1.986, 4.836], [3.963, 0.006, 6.268], [6.001, 0.006, 7.634], [6.016, 1.989, 9.071], [3.985, 1.959, 10.462], [3.991, 3.972, 0.683], [6.003, 3.987, 2.071], [5.989, 6.032, 3.428], [3.964, 6.009, 4.827], [3.991, 3.994, 6.231], [5.998, 3.991, 7.639], [5.993, 6.003, 9.041], [3.988, 6.033, 10.455], [0.003, 0.026, 11.86], [2.022, 7.976, 13.222], [1.982, 1.966, 14.616], [-0.003, 1.982, 15.98], [0.012, 3.97, 11.796], [1.989, 4.013, 13.24], [2.0, 6.024, 14.573], [0.03, 6.012, 15.955], [3.991, 0.002, 11.876], [5.968, 0.008, 13.2], [6.008, 1.968, 14.607], [3.998, 2.013, 16.025], [3.983, 3.995, 11.825], [6.001, 3.986, 13.205], [5.99, 6.021, 14.575], [3.964, 5.977, 15.976], [0.004, 0.025, 17.382], [1.989, 0.006, 18.76], [2.002, 2.009, 20.059], [0.034, 2.033, 21.396], [0.015, 7.981, 22.709], [2.026, -0.001, 24.138], [1.978, 2.033, 25.469], [0.034, 2.007, 26.826], [0.006, 3.973, 17.341], [2.018, 3.989, 18.711], [1.974, 5.981, 20.029], [0.012, 5.954, 21.369], [0.04, 4.001, 22.732], [1.996, 3.994, 24.107], [2.031, 5.955, 25.463], [0.036, 5.982, 26.82], [3.991, 7.978, 17.413], [6.001, 7.966, 18.75], [5.986, 2.016, 20.069], [3.959, 2.005, 21.415], [3.981, 0.026, 22.729], [5.965, 0.003, 24.085], [6.017, 2.009, 25.491], [3.964, 2.035, 26.854], [3.989, 4.007, 17.375], [5.973, 4.021, 18.69], [6.016, 5.975, 20.049], [3.983, 5.985, 21.395], [3.957, 3.968, 22.752], [5.996, 3.989, 24.053], [5.958, 5.978, 25.483], [3.959, 5.952, 26.848], [0.02, 0.027, 28.201], [1.996, 0.001, 29.589], [2.011, 1.989, 30.911], [0.027, 1.991, 32.224], [0.014, 3.967, 28.231], [2.026, 3.993, 29.594], [1.978, 6.0, 30.89], [-0.003, 6.0, 32.2], [3.976, 7.958, 28.206], [5.996, 7.969, 29.537], [5.977, 1.986, 30.901], [3.967, 1.959, 32.269], [3.983, 4.023, 28.235], [5.967, 4.015, 29.554], [6.015, 6.002, 30.869], [4.001, 6.031, 32.235]]}, "run_times": ["r²SCAN+rVV10 relaxation of a strained layer in VASP, 2 runs (32 atoms): 932 to 1,941 s each on 16 vCPUs (AMD EPYC).", "r²SCAN and HSE06 levels of a strained layer in VASP, 2 runs (32 atoms): 1,093 to 2,188 s each on 16 vCPUs (AMD EPYC, Intel Xeon).", "r²SCAN levels of a strained layer, without and with spin–orbit coupling, in VASP, 2 runs (32 atoms): 537 to 954 s each on 16 vCPUs (AMD EPYC).", "r²SCAN relaxation of the superlattice in VASP (96 atoms): 1,085 s on 60 vCPUs (AMD EPYC)."]}